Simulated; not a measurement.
{"formula": "Sr3Sn2O7", "space_group": "Cmcm", "property": "thermal expansion", "method": {"name": "harmonic phonons by finite displacements in r²SCAN", "program": "Our DFT code for the forces and phonopy 4.13 for the interpolation, with our own scripts for the force constants and sums", "known_error": "In our tests of r²SCAN, 11 of 136 crystals with a measured structure had an imaginary mode, and in 7 crystals whose lowest mode was at 20i to 73i cm⁻¹, VASP's lay within 9 cm⁻¹ of it."}, "notes": ["The values leave out spin–orbit coupling.", "The remaining notes are on the crystal's structure and ground state.", "The gap in r²SCAN is typically 20 to 30% too narrow, by our tests."], "caution": "Some of these results are doubtful; see the notes after them.", "structure": {"cell": {"a": 20.539, "b": 5.798, "c": 5.722}, "sites": [["Sr", "4c", 0, 0.2468, 0.25], ["Sr", "8g", 0.1868, 0.2387, 0.25], ["Sn", "8g", 0.0985, 0.7489, 0.25], ["O", "4c", 0, 0.6836, 0.25], ["O", "8e", 0.0843, 0, 0], ["O", "8e", 0.3898, 0, 0], ["O", "8g", 0.197, 0.8036, 0.25]], "relaxed_in": "r²SCAN", "starting_structure": "a calculated one from the Materials Project"}, "values": {"mean_linear_expansion_at_300_K_1e-6_per_K": null}, "ground_state": {"method": "r²SCAN", "program": "our DFT code", "energy_above_hull_meV_per_atom": 1, "magnetic_order": "none"}, "notes_on_the_results": {"notes": ["No expansion was calculated, since the quasi-harmonic approximation needs every phonon to be real.", "There are imaginary modes at 2 of the 6 wavevectors that were calculated. The lowest calculated mode is 55i cm⁻¹ at Γ. It has 58% of its kinetic energy on O and 42% on Sr. O moves furthest. So the crystal would distort at 0 K, unless zero-point motion prevents it. Heat can make such a structure stable, which harmonic phonons can't show."]}, "run_times": {"this_property": ["Our DFT code, r²SCAN single point (24 atoms, 72 k-points): 30 s on 4 vCPUs (AMD EPYC).", "Our DFT code, r²SCAN single point, 96 runs: from 12 s (24 atoms, 72 k-points) to 41 s (48 atoms, 36 k-points) on 16 vCPUs (AMD EPYC), summing to 44 min.", "Our DFT code, r²SCAN DFPT permittivity and Born charges with their ground state (24 atoms, 32 k-points, further k-points of its own for the field's response): 32 s on 16 vCPUs (AMD EPYC).", "phonopy, phonon spectrum and thermal properties from given force constants (24 atoms): 7 s on 4 vCPUs (AMD EPYC).", "phonopy, phonon density of states from given force constants (24 atoms): 3 s on 4 vCPUs (AMD EPYC).", "Together these used 12 vCPU-hours."]}}